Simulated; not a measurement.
{"material": "amorphous Al₅₀Si₂₄Zr₁₄Hf₁₂ oxynitride with 9% N", "family": "amorphous high-κ oxides", "design": {"base": "Al", "second": "Hf", "second_percent": 12, "third": "Zr", "third_percent": 14, "fourth": "Si", "fourth_percent": 24, "nitrogen": 9}, "nominal_atomic_percent": {"Al": 18.69, "Hf": 4.49, "N": 5.64, "O": 56.98, "Si": 8.97, "Zr": 5.23}, "method": "The learned potential PET-MAD-S 1.6 cooled 6 melts of about 100 atoms (starting temperature 3600 to 4000 K) at 80 to 89 K/ps, with its pressure corrected to DFT's, to 45% of their starting temperature, and then to 300 K in a few ps. r²SCAN+rVV10 then relaxed each glass's atoms and volume at 0 K. Springs kept the hot anions from pairing. So fast a quench leaves more disorder than a real glass has, and the composition may really crystallise or unmix. VASP then calculated the cells in r²SCAN+rVV10 at one k-point, without spin. A cell counts as relaxed if no force is over 0.15 eV/Å. A learned potential proposes how the ions follow a strain or a field, and directions in which it slides are pinned. That can leave one cell's modulus a fifth too high. The moduli are Voigt's averages, an upper bound. Neighbours are counted within 1.32 times the cation's usual distance to its three nearest anions, and their means are over the cations. The mean bond length averages each kind of bond's median. The formation energy is from the elements' crystals and molecules, whose runs had their own cutoff and k-meshes, with no correction. The electrons' responses are plain r²SCAN's. The spectrum is of independent electrons on a finer mesh, with the empty bands raised by HSE06's shift. Tauc's line is fitted where α is 30,000 to 200,000 per cm, and no gap is given where it ends well below the cells' lowest transitions. The index is at 633 nm, from ε∞ in a finite field, with that spectrum's dispersion.", "check_against_measurements": {"summary": "Against measurements on dense films and bulk glasses of oxides and oxynitrides, this method's mean error, and its root-mean-square error in a change, were: density 1% low and 5% (45 cases); Young's modulus 18% low and 21% (29 cases); index 1% high and 3% (34 cases); dielectric constant κ 3% low and 37% (76 cases); Tauc gap 13% low and 23% (31 cases, and 1 with no value). Over amorphous materials of all sorts, they were 1% high and 2% for 50 bond lengths, and 1% high and 13% for 53 coordination numbers. No formation energy or thermal conductivity was compared.", "properties": {"density": {"bar": "met", "least_change_taken_as_resolved": "12%"}, "Young's modulus": {"bar": "missed, with an error in a change of 21% (23% among films), against a bar of 11% and 64% for predicting no change", "least_change_taken_as_resolved": "26%"}, "refractive index": {"bar": "missed, with an error in a change of 4.1% among films, against a bar of 3.5% and 19% for predicting no change", "least_change_taken_as_resolved": "7%"}, "dielectric constant κ": {"bar": "missed, with an error in a change of 37% (45% among films), against a bar of 15% and 90% for predicting no change", "least_change_taken_as_resolved": "57%"}, "Tauc gap": {"bar": "missed, with an error in a change of 23%, against a bar of 9% and 39% for predicting no change", "least_change_taken_as_resolved": "26%"}, "mean bond length": {"bar": "missed, with an error in a change of 2.7% among films, against a bar of 2% and 22% for predicting no change", "least_change_taken_as_resolved": "4%"}, "mean coordination number": {"bar": "missed, with an error in a change of 13% (15% among films), against a bar of 10% and 69% for predicting no change", "least_change_taken_as_resolved": "17%"}}}, "density_g_per_cm3": {"mean": 4.143, "standard_error": 0.065, "cells": 6}, "youngs_modulus_gpa": {"mean": 120.857, "standard_error": 3.892, "cells": 6}, "refractive_index": {"mean": 1.794, "standard_error": 0.004, "cells": 4}, "static_dielectric_constant": {"mean": 9.507, "standard_error": 0.21, "cells": 4}, "tauc_gap_ev": {"mean": 4.822, "standard_error": 0.202, "cells": 4}, "mean_coordination": {"mean": 4.723, "standard_error": 0.059, "cells": 6}, "mean_bond_length_angstrom": {"mean": 1.88, "standard_error": 0.004, "cells": 6}, "formation_energy_ev_per_atom": {"mean": -3.064, "standard_error": 0.008, "cells": 6}, "reuss_lower_bound_on_youngs_modulus_gpa": 102.817, "neighbours": {"Al": {"N": {"number": 0.384, "median_distance_angstrom": 1.888}, "O": {"number": 3.991, "median_distance_angstrom": 1.8}}, "Hf": {"N": {"number": 0.778, "median_distance_angstrom": 2.154}, "O": {"number": 5.481, "median_distance_angstrom": 2.115}}, "N": {"Al": {"number": 1.265, "median_distance_angstrom": 1.888}, "Hf": {"number": 0.618, "median_distance_angstrom": 2.154}, "Si": {"number": 0.971, "median_distance_angstrom": 1.688}, "Zr": {"number": 0.618, "median_distance_angstrom": 2.139}}, "O": {"Al": {"number": 1.311, "median_distance_angstrom": 1.8}, "Hf": {"number": 0.434, "median_distance_angstrom": 2.115}, "Si": {"number": 0.54, "median_distance_angstrom": 1.638}, "Zr": {"number": 0.472, "median_distance_angstrom": 2.128}}, "Si": {"N": {"number": 0.611, "median_distance_angstrom": 1.688}, "O": {"number": 3.407, "median_distance_angstrom": 1.638}}, "Zr": {"N": {"number": 0.677, "median_distance_angstrom": 2.139}, "O": {"number": 5.194, "median_distance_angstrom": 2.128}}}, "spectrum": {"note": "Near and below the gap it includes the defect states that so fast a quench leaves.", "photon_energy_ev": [3.8, 4.3, 4.8, 5.3, 5.8, 6.3, 6.8, 7.3, 7.8], "epsilon_2": [0.0, 0.0, 0.04, 0.083, 0.385, 0.689, 1.154, 1.803, 2.278]}, "notes_on_the_results": {"remarks": ["HSE06's highest filled and lowest empty levels at Γ, which may be a defect's, lie 4.45, 4.73, 4.66, 4.88 eV apart in the cells. It puts the six levels on each side of the gap 1.09 eV further apart, on average, than r²SCAN does.", "Tauc's line is fitted to the cells' mean r²SCAN spectrum of independent electrons, raised by that much, where α is 30,000 to 200,000 cm⁻¹. α first reaches 10,000 cm⁻¹ at 5.30 eV and 100,000 cm⁻¹ at 6.30 eV.", "The cells' own indices are 1.792, 1.783, 1.796, 1.805, and those cells' mean density is 4.080 g/cm³."]}, "run_times": ["melt and quench on the learned potential PET-MAD-S 1.6 (with VASP's single points, to correct its pressure), 6 runs (99 to 104 atoms): 2,924 to 10,960 s each on 4 vCPUs (AMD EPYC, Intel Xeon).", "r²SCAN+rVV10 relaxation in VASP, 6 runs (99 to 104 atoms): 203 to 682 s each on 16 vCPUs (AMD EPYC, Intel Xeon).", "r²SCAN response to a field in VASP, 4 runs (99 to 104 atoms): 760 to 1,823 s each on 16 vCPUs (AMD EPYC, Intel Xeon).", "r²SCAN+rVV10 force constants in VASP, 4 runs (99 to 104 atoms): 438 to 741 s each on 16 vCPUs (AMD EPYC).", "r²SCAN+rVV10 elastic constants in VASP, 6 runs (99 to 104 atoms): 614 to 1,109 s each on 16 vCPUs (AMD EPYC, Intel Xeon).", "HSE06 levels in VASP, 4 runs (99 to 104 atoms): 147 to 191 s each on 16 vCPUs (AMD EPYC).", "r²SCAN optical spectrum in VASP, 4 runs (99 to 104 atoms): 413 to 859 s each on 16 vCPUs (AMD EPYC, Intel Xeon)."]}